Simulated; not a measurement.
{"formula": "Cu2IrGa", "space_group": "P4/mmm", "property": "relaxed structure and formation energy", "method": {"name": "r²SCAN", "program": "dft", "known_error": "On alloys and other crystals with few anions or none in our tests, it missed measured formation enthalpies by 0.05 eV per atom and volumes by 1.5% on average. Its competing phases and elements may have used any of our builds. Put on one zero, their energies agreed within 0.13 meV per atom in nine of ten, but about one magnetic run in fifty ended in another state."}, "notes": ["A learned potential took the relaxation's first steps, and DFT finished it. No distortion of lower symmetry was looked for, except any that an order of spins or orbitals brings, so the crystal may be unstable against one.", "The values with spin–orbit coupling rest on a further run, with no atom moved. All the others leave it out.", "The hull is built from a list of measured and predicted phases of these elements, in the same method. Most of those were relaxed by a learned potential and then loosely by DFT, which in a few left the potential's cell as it was.", "In our tests the cohesive energies of 22 transition metals missed by 0.4 eV per atom on average, and a compound carries its elements' errors in proportion.", "The states at the Fermi level are averaged over about 0.1 eV.", "The formation energy is relative to fcc Cu, fcc Ir and α-Ga.", "Our list of phases has no other structure of this formula, so none was compared."], "values": {"formation_energy_eV_per_atom": -0.212, "energy_above_hull_meV_per_atom": 15, "cohesive_energy_eV_per_atom": 4.65, "band_gap_eV": 0.0, "states_at_fermi_level_per_eV_per_atom": 0.25, "unenhanced_sommerfeld_coefficient_mJ_per_K2_per_mol_of_atoms": 0.58, "density_g_per_cm3": 12.62, "volume_Å3_per_atom": 12.8, "magnetic_order": "none", "formation_energy_with_spin_orbit_eV_per_atom": -0.204, "band_gap_with_spin_orbit_eV": 0.0, "states_at_fermi_level_with_spin_orbit_per_eV_per_atom": 0.25, "dimensions_of_bonding": 3, "is_polar": false, "nearest_neighbours_Å": {"Cu–Cu": 2.57, "Ir–Ga": 2.57}, "neighbours": {"Cu": "4 Cu at 2.57 Å, 4 Ir at 2.66 Å and 4 Ga at 2.66 Å [cuboctahedron]", "Ir": "4 Ga at 2.57 Å and 8 Cu at 2.66 Å [cuboctahedron]", "Ga": "4 Ir at 2.57 Å and 8 Cu at 2.66 Å [cuboctahedron]"}, "shortest_distances_of_other_pairs_Å": {"Ir–Ir": 3.63, "Ga–Ga": 3.63}, "lowest_mixture_of_other_formulas": [{"formula": "Cu", "share_of_atoms": 0.467}, {"formula": "Ir6CuGa5", "space_group": "Cmmm", "share_of_atoms": 0.4, "formation_energy_eV_per_atom": -0.396, "structure_is_by_analogy": true}, {"formula": "Ir3Ga5", "space_group": "P-4n2", "share_of_atoms": 0.133, "formation_energy_eV_per_atom": -0.517, "structure_is_from": "the Materials Project"}], "energy_above_that_mixture_meV_per_atom": 15}, "structure": {"cell": {"a": 3.635, "c": 3.875}, "sites": [["Cu", "2e", 0, 0.5, 0.5], ["Ir", "1a", 0, 0, 0], ["Ga", "1c", 0.5, 0.5, 0]], "relaxed_in": "r²SCAN", "before_relaxation": {"source": "a calculated one from the Alexandria database", "space_group": "P4/mmm", "cell": {"a": 3.674, "c": 3.925}, "sites": [["Cu", "2e", 0, 0.5, 0.5], ["Ir", "1a", 0, 0, 0], ["Ga", "1c", 0.5, 0.5, 0]]}}, "notes_on_the_results": {"notes": ["The relaxed crystal is itself among the listed phases, one from Alexandria.", "No lower state came from starting with parallel spins.", "Its electrons could fill whole bands, but these overlap the next by at least 1.36 eV."]}, "run_times": {"relaxation_and_ground_state": ["The learned potential PET-MAD, first guess at the structure, which DFT may not use (4 atoms): 12 s on 4 vCPUs (AMD EPYC).", "r²SCAN single point, 4 runs (4 atoms): from 5 s (192 k-points, spin-polarised) to 8 s (588 k-points, spin-polarised, light settings) on 4 vCPUs (AMD EPYC), summing to 24 s.", "r²SCAN relaxation (4 atoms, 700 k-points, 5 steps): 12 s on 4 vCPUs (AMD EPYC).", "r²SCAN relaxation (4 atoms, 3,888 k-points, 6 steps): 12 s on 16 vCPUs (AMD EPYC).", "r²SCAN single point with band energies (4 atoms, 810 k-points, bands at 370 k-points): 9 s on 4 vCPUs (AMD EPYC).", "r²SCAN single point with density of states (4 atoms, 2,662 k-points): 18 s on 4 vCPUs (AMD EPYC).", "r²SCAN+SOC single point with density of states (4 atoms, 2,662 k-points): 17 s on 16 vCPUs (AMD EPYC).", "Together these used 13 vCPU-minutes."]}}